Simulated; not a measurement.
{"formula": "AgF", "space_group": "Fm-3m", "property": "surface energy and work function", "of": {"face": "(1 0 0)", "termination": "AgF, with AgF at 2.46 Å beneath it as cut"}, "method": {"name": "r²SCAN on a slab", "program": "dft", "known_error": "In our r²SCAN tests, work functions were 0.2 eV too low on average and up to 0.7 (37 faces of 16 crystals), and five elements' mean surface energies within 21% of measurement; compounds' are untested."}, "notes": ["The surface stress is rough: in our test on one face of a metal, it went from 0.8 to 1.9 N/m with the mesh and the thickness.", "The cut breaks 16.5 Ag–F (2.46 Å) bonds per nm², for the two new faces together.", "The slab is bare and stoichiometric. A learned potential (PET-OMat) chose its cut and starting positions, from which r²SCAN relaxed it. A reconstruction may have been missed, and no other thickness was tried.", "The remaining notes are on the crystal's structure and ground state.", "A real form can lie above another if it is made at high pressure or temperature. DFT can also misrank two forms, as r²SCAN puts rutile above anatase, and hcp Co above bcc.", "r²SCAN puts Cu's and Ag's filled d levels too high, so such a compound's gap is typically 1 to 2 eV too narrow, and can close."], "caution": "Some of these results are doubtful; see the notes after them.", "structure": {"cell": {"a": 4.921}, "sites": [["Ag", "4a", 0, 0, 0], ["F", "4b", 0.5, 0.5, 0.5]], "relaxed_in": "r²SCAN", "starting_structure": "a measured one from the Crystallography Open Database", "slab": {"atoms": 12, "thickness_A": 14.8, "surface_cell": {"a": 3.48, "b": 3.48, "gamma": 90.0}}}, "values": {"surface_energy_J_per_m2": 0.35, "work_function_eV": null, "tensile_surface_stress_averaged_over_directions_N_per_m": 1.4, "outer_atoms_move_out_from_slab_middle_A": {"Ag": -0.08, "F": 0.06}}, "ground_state": {"method": "r²SCAN", "program": "dft", "energy_above_hull_meV_per_atom": 20, "magnetic_order": "none"}, "notes_on_the_results": {"notes": ["The crystal has next to no gap, but the slab has one of 0.21 eV, and its Fermi level is taken at the middle of that. So its levels are unreliable, and aren't given as values.", "The atoms of so soft a crystal can stay where the learned potential left them, with forces under the limit, so the outer atoms' moves are unsure.", "The remaining notes are on the crystal's structure and ground state.", "The crystal lies 20 meV per atom above another structure of this formula, one from our own calculations in space group P6_3/mmc."]}, "run_times": {"this_property": ["The learned potential PET-OMat, first guess at the structure, which DFT may not use (2 atoms): 8 s on 4 vCPUs (AMD EPYC).", "The learned potential PET-OMat, screening and relaxations of candidate slabs, 3 runs (at most 112 atoms): from 32 s (1 face) to 3.8 min (7 faces) on 16 vCPUs, summing to 5.7 min.", "r²SCAN relaxation in a fixed cell, 4 runs (cell with vacuum): from 11 s (12 atoms, 121 k-points, 5 steps) to 2.6 min (44 atoms, 36 k-points, 9 steps) on 16 vCPUs (AMD EPYC), summing to 4.3 min.", "r²SCAN single point, 3 runs: from 21 s (2 atoms, 6,912 k-points) to 54 s (4 atoms, 3,312 k-points) on 4 vCPUs (AMD EPYC), summing to 1.7 min.", "r²SCAN single point, 4 runs: from 24 s (4 atoms, 3,168 k-points) to 89 s (44 atoms, 72 k-points, cell with vacuum) on 16 vCPUs (AMD EPYC), summing to 3.5 min.", "r²SCAN single point with band energies, 4 runs (cell with vacuum): from 13 s (12 atoms, 256 k-points, bands at 28 k-points) to 93 s (44 atoms, 72 k-points, bands at 20 k-points) on 16 vCPUs (AMD EPYC), summing to 3.7 min.", "Together these used 4.7 vCPU-hours.", "These runs were for 4 cuts of its faces together."]}}